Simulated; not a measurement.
{"formula": "Y2In3NpTe6", "space_group": "C2/m", "property": "band gap", "method": {"name": "HSE06, without phonons or spin–orbit coupling", "program": "dft", "known_error": "We have no test on such magnets, and in our tests on four magnetic dioxides of actinides HSE06 missed the measured gap by 0.3 eV on average."}, "notes": ["Whether the gap is direct is judged in the zone of the magnetic cell, which is twice as large as the crystal's primitive cell and folds its bands.", "Spin–orbit coupling, which is left out, splits the 5f bands of neptunium, and may change this gap markedly.", "HSE06 with spin–orbit coupling isn't set up here for magnets.", "The remaining notes are on the crystal's structure and ground state.", "A partly filled 5f shell has several states in r²SCAN, and a calculation can end in one that is up to 0.1 eV per atom above the lowest, with another gap and another ranking of the magnetic orders.", "The ground state's moments on neptunium are the spins alone, without the orbital moments that spin–orbit coupling brings. The real moments on neptunium, and their order, may be quite different, or they may vanish.", "The ground state's band edges weren't searched for again with spin–orbit coupling, so its gap with that may be too wide. The ground state's two gaps alone don't show whether spin–orbit coupling has inverted the bands.", "r²SCAN+rVV10 can choose the wrong magnetic order, or give one to a crystal that really has none."], "values": {"band_gap_eV": 0.38, "gap_type": "direct", "least_direct_gap_eV": 0.38, "band_gap_with_spin_orbit_eV": null}, "structure": {"cell": {"a": 7.643, "b": 13.226, "c": 8.419, "beta": 107.58}, "sites": [["Y", "4g", 0, 0.1668, 0], ["In", "2c", 0, 0, 0.5], ["In", "4h", 0, 0.3348, 0.5], ["Np", "2b", 0, 0.5, 0], ["Te", "4i", 0.2343, 0, 0.2217], ["Te", "8j", 0.2444, 0.3305, 0.2238]], "relaxed_in": "r²SCAN+rVV10", "starting_structure": "a calculated one from the Alexandria database"}, "ground_state": {"method": "r²SCAN+rVV10", "program": "dft", "energy_above_hull_meV_per_atom": 26, "band_gap_eV": 0.25, "band_gap_with_spin_orbit_eV": 0.17, "magnetic_order": "antiferromagnetic"}, "run_times": {"this_property": ["HSE06 single point with band energies, 4 runs (24 atoms, 12 k-points, bands at 7 k-points, spin-polarised): 66 min to 4.6 h each on 32 vCPUs (Intel Xeon), summing to 11 h.", "PBEsol+U single point, 2 runs (24 atoms, 4 k-points, spin-polarised): 43 s to 17 min each on 4 vCPUs (Intel Xeon).", "PBEsol+U search for the lowest filling of the orbitals (24 atoms, 4 k-points, spin-polarised, light settings): 13 min on 4 vCPUs (Intel Xeon).", "Together these used 370 vCPU-hours."]}}